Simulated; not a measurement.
{"title": "First ligand exchange, on Ge(100)-(2×1), with one OH and one H on each dimer, and every OH on the same side of the row: AlCl₃ monomer binds at O–H and loses Cl as HCl", "sort": "first ligand exchange", "process": "Steps of this sort occur in a precursor's half-cycle of atomic layer deposition. These molecules and this surface are one of many combinations that were calculated for comparison, and need not be a working process.", "equation": "O–H* + AlCl₃ → O–AlCl₂* + HCl", "notation": "A star marks what is bound to the surface. AlCl₃ arrives as a monomer. Such compounds can form dimers or chains, and the energies leave out what it takes to part those.", "surface": "Ge(100)-(2×1), with one OH and one H on each dimer, and every OH on the same side of the row", "molecules": ["AlCl₃, aluminium trichloride", "HCl, hydrogen chloride"], "series": [{"series": "on several surfaces: AlCl₃ monomer binds at X–H and loses Cl as HCl", "what_changes": "the surface", "here": "Ge(100)-(2×1), with one OH and one H on each dimer, and every OH on the same side of the row"}, {"series": "on Ge(100)-(2×1), with one OH and one H on each dimer, and every OH on the same side of the row: MCl₃ binds at O–H and loses Cl as HCl", "what_changes": "the central atom M", "here": "Al (monomer)"}, {"series": "on Ge(100)-(2×1), with one OH and one H on each dimer, and every OH on the same side of the row: AlL₃ binds at O–H and loses L as HL", "what_changes": "the ligand L", "here": "Cl (monomer)"}], "method": {"slab": "The slab was cut from the bulk crystal, with 7 atomic layers and an H-capped back. The lowest 2 layers and their H are held. The best arrangements from annealing with the learned potential PET-MAD-S were at most 0.01 eV lower in DFT. The cell has r²SCAN+rVV10's own lattice constants. For this record DFT relaxed all but the 32 held atoms of the slab's 84 (Ge₅₆H₂₄O₄), in a periodic cell of 11.31 by 11.31 Å at 90° (1.28 nm²) that is 27.5 Å high.", "dft": "Plane-wave PAW DFT in our DFT code, with a cutoff of 540 eV (around which the plane waves fade out), a 2×2 mesh of k-points shifted from Γ by 0.5 and 0.5 of a step, Gaussian smearing of 0.01 eV and a dipole correction. Each gas is one molecule in a box, at the same cutoff. Structures were converged on r²SCAN+rVV10's own forces, to 0.03 eV/Å unless a doubt says otherwise, by our optimiser, in which a learned potential only chooses the next point. Each energy is then a single point with a search for lower electronic states, magnetic ones included. The values in HSE06-D3(BJ), rev-vdW-DF2, RPBE and ωB97M-V are such single points on r²SCAN+rVV10's structures, and not those methods' own minima or saddles. RPBE has no dispersion term, so can put a state that dispersion binds, as it does a large adsorbed molecule, far too high.", "search": "Paths were searched with the potential PET-MAD (PET-MAD-S 1.6, learned from r²SCAN without spin), with D3(BJ) added. From 6 choices of reacting atoms it relaxed 194 poses with the bonds half made, tried to climb from 30 of them to saddles, and drove the bonds from 20 other starts, and found 19 paths, repeats included. The choices were of these sorts: at an OH bonded to one Ge, with that group's own hydrogen; at an OH bonded to one Ge, with that group's own hydrogen, from a start that also touches an OH bonded to one Ge. A second learned potential made 137 further searches for saddles and relaxed 200 poses of the adsorbed gas. 5 of the lowest paths were then tried in DFT. The record gives one that runs downhill from the gas if there is one, and otherwise the lowest, preferring those without side reactions. Each saddle has a negative curvature in DFT, and was followed down on both sides. A lower path, or another reaction altogether, may exist. Any barrier between the gas and the path's start wasn't searched for in DFT.", "clusters": "A value “on a cluster” is the slab's in ωB97M-V, plus the named method's less ωB97M-V's on H8AlCl3Ge3O2, which is cut from each structure around the reacting atoms, with H on its 6 cut bonds. A gas is its own cluster. Those runs are our DFT code's, all-electron and scalar-relativistic, with the functionals in x2c-TZVPPall with added diffuse functions, and with no counterpoise correction. CCSD(T) is on restricted Hartree–Fock orbitals, with a frozen core and frozen natural orbitals, in x2c-TZVPPall, and MP2 adds the step to x2c-QZVPPall with diffuse functions, without extrapolating. Whatever the cluster leaves out, such as most of a molecule's binding by dispersion, stays the hybrid's. As a test of the cut, the change from r²SCAN+rVV10 to ωB97M-V in the barrier differs by 0.01 eV between cluster and slab, or 1% of that value.", "zero_point_terms": "They are harmonic, from the vibrations of 10 atoms at and around the reacting bonds, with all the others held. Each is for r²SCAN+rVV10's own states, and needn't suit a method whose value is between others.", "warnings": "The optimiser's points go through the program's interface for dynamics, which can warn of a trajectory's energy whenever the search jumps to an unrelated structure. A real change of electronic state at a given structure shows against its single point, and is then listed as a doubt."}, "known_errors": ["This sort of step missed our check against measurements. Against 4 measured apparent activation energies, of silanes with silica's OH and of water with Al–CH₃, with zero-point terms added, r²SCAN+rVV10 was off by 0.27 eV on average (31% of their mean size), and too low in 2. On the same structures the error was 0.26 eV (30%) in HSE06-D3(BJ), 0.28 eV (33%) in rev-vdW-DF2, 0.48 eV (56%) in RPBE. Of 5 differences over 0.3 eV between those cases, r²SCAN+rVV10 had the right sign in 3, and was off by 0.45 eV (55%) on average. One reference was measured in supercritical CO₂, and one is our slope through two measured rates. No barrier of a metal precursor, or on a nitride, was checked. As a rough test of energies, one molecule's ligand exchanges in r²SCAN+rVV10 released this share of a whole cycle's measured heat, which includes the film's condensation: 72% for Al₂O₃.", "In 97 random steps of this kind, searched with one potential, a second search with twice the tries found a path more than 0.1 eV lower, or one with no barrier, in 16, where barriers averaged 0.9 eV. Three slower ones hadn't ended, and neither search can find a mechanism that wasn't among its routes.", "On our structures, mostly of non-metals, VASP's single points repeated 133 of r²SCAN+rVV10's barriers to 0.008 eV on average (1% of their mean size), and 159 reaction energies to 0.012 eV (1%). A finer k-mesh moved such values by under 0.01 eV on average (under 1%), and by 0.17 eV at most.", "Energies are electronic ones, extrapolated to no smearing, with no zero-point, thermal or entropy terms and no spin–orbit coupling. They hold for this slab and coverage, and the slab's size wasn't varied for this case."], "reacting_bonds": {"site_and_mechanism": "at an OH bonded to one Ge, with that group's own hydrogen, from a start that also touches an OH bonded to one Ge", "bonds_to_form": ["H76–Cl86", "Al85–O75"], "bonds_to_break": ["O75–H76"], "pairs_that_the_search_drew_together": ["Al85–O73"], "bonds_free_to_break_or_stay": ["Al85–Cl86"]}, "outcome": "Two saddles were found on the path. The path's largest rise is from the path's start to the products apart.", "values": [{"quantity": "barrier", "definition": "The energy of saddle 2 less that of the path's start. It's the path's largest rise from a minimum to a later saddle.", "eV": {"r²SCAN+rVV10": 0.89, "CCSD(T) on a cluster": 0.99, "HSE06-D3(BJ)": 0.95, "rev-vdW-DF2": 0.85, "RPBE": 1.03, "ωB97M-V": 1.01}, "agreement": "The slab's 4 methods with dispersion span 0.16 eV, or 18% of r²SCAN+rVV10's value.", "zero_point_term_to_add_eV": {"r²SCAN+rVV10": -0.12}}, {"quantity": "saddle's energy from the gas", "definition": "The energy of saddle 2 less that of the reactants apart. It's negative where the saddle lies below the gas's level.", "eV": {"r²SCAN+rVV10": -1.48, "CCSD(T) on a cluster": -1.36, "HSE06-D3(BJ)": -1.48, "rev-vdW-DF2": -1.34, "RPBE": -0.07, "ωB97M-V": -1.42}, "agreement": "The slab's 4 methods with dispersion agree on the sign, and span 0.14 eV, or 9% of r²SCAN+rVV10's value. RPBE, without dispersion, has the same sign as r²SCAN+rVV10.", "zero_point_term_to_add_eV": {"r²SCAN+rVV10": -0.06}}, {"quantity": "reverse barrier, out of an earlier well", "definition": "The energy of saddle 1 less that of intermediate 1. It's the largest such rise on the way back from the path's end. Intermediate 1 comes before the step's own change is complete, and from the path's end back to it the largest rise is only 0.03 eV in r²SCAN+rVV10.", "eV": {"r²SCAN+rVV10": 0.21, "CCSD(T) on a cluster": 0.19, "HSE06-D3(BJ)": 0.2, "rev-vdW-DF2": 0.19, "RPBE": 0.13, "ωB97M-V": 0.18}, "agreement": "The slab's 4 methods with dispersion span 0.03 eV, or 14% of r²SCAN+rVV10's value.", "zero_point_term_to_add_eV": {"r²SCAN+rVV10": -0.03}}, {"quantity": "largest rise", "definition": "Each method's own largest rise from one state to a later one, between the reactants and the products, among the states that it calculated. In r²SCAN+rVV10 it's from the path's start to the products apart.", "eV": {"r²SCAN+rVV10": 1.12, "CCSD(T) on a cluster": 1.03, "HSE06-D3(BJ)": 1.14, "rev-vdW-DF2": 1.06, "RPBE": 1.03, "ωB97M-V": 1.12}, "agreement": "The slab's 4 methods with dispersion span 0.08 eV, or 7% of r²SCAN+rVV10's value.", "zero_point_term_to_add_eV": {"r²SCAN+rVV10": -0.14}}, {"quantity": "adsorption energy", "definition": "The energy of the path's start less that of the reactants apart. It's negative where the gas binds, before it reacts. Only places near the reacting sites were searched.", "eV": {"r²SCAN+rVV10": -2.37, "CCSD(T) on a cluster": -2.34, "HSE06-D3(BJ)": -2.43, "rev-vdW-DF2": -2.19, "RPBE": -1.11, "ωB97M-V": -2.43}, "agreement": "The slab's 4 methods with dispersion agree on the sign, and span 0.24 eV, or 10% of r²SCAN+rVV10's value. RPBE, without dispersion, has the same sign as r²SCAN+rVV10.", "zero_point_term_to_add_eV": {"r²SCAN+rVV10": 0.06}}, {"quantity": "reaction energy", "definition": "The energy of the products apart less that of the reactants apart. It's negative where the step releases energy. The surface after was relaxed from this path's end, and may not be in its lowest form.", "eV": {"r²SCAN+rVV10": -1.25, "CCSD(T) on a cluster": -1.32, "HSE06-D3(BJ)": -1.29, "rev-vdW-DF2": -1.13, "RPBE": -0.43, "ωB97M-V": -1.3}, "agreement": "The slab's 4 methods with dispersion agree on the sign, and span 0.17 eV, or 14% of r²SCAN+rVV10's value. RPBE, without dispersion, has the same sign as r²SCAN+rVV10.", "zero_point_term_to_add_eV": {"r²SCAN+rVV10": -0.07}}, {"quantity": "reaction energy before anything leaves", "definition": "The energy of the path's end less that of the reactants apart.", "eV": {"r²SCAN+rVV10": -1.51, "CCSD(T) on a cluster": -1.5, "HSE06-D3(BJ)": -1.54, "rev-vdW-DF2": -1.37, "RPBE": -0.2, "ωB97M-V": -1.54}, "agreement": "The slab's 4 methods with dispersion agree on the sign, and span 0.17 eV, or 11% of r²SCAN+rVV10's value. RPBE, without dispersion, has the same sign as r²SCAN+rVV10.", "zero_point_term_to_add_eV": {"r²SCAN+rVV10": -0.02}}, {"quantity": "desorption energy of what leaves", "definition": "The energy of the products apart less that of the path's end. It includes the surface's relaxation afterwards, and no barrier to it was searched for.", "eV": {"r²SCAN+rVV10": 0.26, "CCSD(T) on a cluster": 0.19, "HSE06-D3(BJ)": 0.25, "rev-vdW-DF2": 0.23, "RPBE": -0.24, "ωB97M-V": 0.24}, "agreement": "The slab's 4 methods with dispersion agree on the sign, and span 0.03 eV, or 12% of r²SCAN+rVV10's value. RPBE, without dispersion, has the opposite sign to r²SCAN+rVV10.", "zero_point_term_to_add_eV": {"r²SCAN+rVV10": -0.05}}], "rate_constants": {"about": "log₁₀ of rates in s⁻¹ over one saddle at one site, by harmonic transition-state theory. Each takes its method's energies, and r²SCAN+rVV10's quantum vibrations of the atoms that the zero-point terms cover, with those under 50 cm⁻¹ raised to that. The spread is that of the methods with dispersion. It isn't the whole error, since tunnelling, other paths, anharmonic motion and the other atoms' entropy are left out. None is given where a barrier is too low for the theory, or from a molecule that the method binds by under 3kT. They haven't been checked against measurements, and aren't rates of growth or etching.", "tables": [{"of": "From the path's start over saddle 2. The molecule can desorb instead, so this doesn't rank gases by how readily they react. The products lie above this saddle, so the whole step can be far slower.", "rates": [{"celsius": 100, "log10_per_second": {"r²SCAN+rVV10": 2.0, "CCSD(T) on a cluster": 0.7, "HSE06-D3(BJ)": 1.3, "rev-vdW-DF2": 2.5, "RPBE": 0.1, "ωB97M-V": 0.4}, "spread_in_decades": 2.1}, {"celsius": 200, "log10_per_second": {"r²SCAN+rVV10": 4.2, "CCSD(T) on a cluster": 3.2, "HSE06-D3(BJ)": 3.6, "rev-vdW-DF2": 4.6, "RPBE": 2.7, "ωB97M-V": 3.0}, "spread_in_decades": 1.6}, {"celsius": 300, "log10_per_second": {"r²SCAN+rVV10": 5.7, "CCSD(T) on a cluster": 4.8, "HSE06-D3(BJ)": 5.2, "rev-vdW-DF2": 6.0, "RPBE": 4.4, "ωB97M-V": 4.6}, "spread_in_decades": 1.4}, {"celsius": 400, "log10_per_second": {"r²SCAN+rVV10": 6.7, "CCSD(T) on a cluster": 5.9, "HSE06-D3(BJ)": 6.3, "rev-vdW-DF2": 7.0, "RPBE": 5.6, "ωB97M-V": 5.8}, "spread_in_decades": 1.2}]}, {"of": "Backwards from intermediate 1 over saddle 1.", "rates": [{"celsius": 100, "log10_per_second": {"r²SCAN+rVV10": 10.1, "CCSD(T) on a cluster": 10.5, "HSE06-D3(BJ)": 10.3, "rev-vdW-DF2": 10.4, "RPBE": null, "ωB97M-V": 10.6}, "spread_in_decades": 0.5}, {"celsius": 200, "log10_per_second": {"r²SCAN+rVV10": 10.7, "CCSD(T) on a cluster": 11.0, "HSE06-D3(BJ)": 10.9, "rev-vdW-DF2": 10.9, "RPBE": null, "ωB97M-V": 11.1}, "spread_in_decades": 0.4}, {"celsius": 300, "log10_per_second": {"r²SCAN+rVV10": 11.1, "CCSD(T) on a cluster": 11.3, "HSE06-D3(BJ)": 11.2, "rev-vdW-DF2": 11.3, "RPBE": null, "ωB97M-V": 11.4}, "spread_in_decades": 0.3}, {"celsius": 400, "log10_per_second": {"r²SCAN+rVV10": 11.4, "CCSD(T) on a cluster": 11.6, "HSE06-D3(BJ)": 11.5, "rev-vdW-DF2": 11.5, "RPBE": null, "ωB97M-V": 11.6}, "spread_in_decades": 0.2}]}]}, "notes": ["Where two minima follow each other on the path, the saddle between them wasn't located. They can differ in conformation or in bonding.", "A separate search over sites and conformers found no product of this equation alone that lies more than 0.05 eV below this path's."], "states": {"about": "All of these are r²SCAN+rVV10's, unless a key names another method. An atom's number is its place in the cell, and a bonded neighbour is any atom within about 1.3 times the sum of the covalent radii, which at a saddle can be a mere contact. Energies count from the surface before the step, with any arriving gas far away. An imaginary wavenumber is from DFT's curvature along a direction that the optimiser's model gave, so its size is a lower limit. Stiff vibrations are the harmonic ones above 1300 cm⁻¹, of the atoms around the reacting bonds alone. Bader's charges are left out where their basins were doubtful, and on a slab with covalent bonds between like atoms, where their signs can mislead. Löwdin's are on another scale, and are too positive by the electrons that their orbitals miss, as their mean shows. A slab's gap and edges are those of the whole thin slab at its k-points, surface states and underside included, so they aren't the material's own. Those points omit Γ, so they can overstate even the slab's gap, and serve only to compare states. Where a molecule has no bound empty level, its LUMO is a state of its box. The dipole is the whole cell's, and is positive where its positive end is on top.", "in_order": [{"state": "the surface before the step", "is": "a minimum", "lengths_Å": {"O75–H76": 0.96}, "stiff_vibrations_per_cm": [3791, 3794], "bonded_neighbours_Å": {"O73": "H74 0.96, Ge49 1.80", "O75": "H76 0.96, Ge50 1.80", "H76": "O75 0.96"}, "loewdin_charges_e": {"O73": -0.72, "O75": -0.73, "H76": 0.42, "mean of all atoms": 0.03}, "gap_eV": {"r²SCAN+rVV10": 1.4, "HSE06-D3(BJ)": 1.8}, "band_edges_from_the_vacuum_eV": {"r²SCAN+rVV10": {"highest_filled": -5.07, "lowest_empty": -3.67}, "HSE06-D3(BJ)": {"highest_filled": -5.31, "lowest_empty": -3.5}}, "dipole_e_Å": -0.13}, {"state": "the arriving gas", "is": "a molecule of AlCl₃", "lengths_Å": {"Al85–Cl86": 2.07}, "bonded_neighbours_Å": {"Al85": "Cl87 2.07, Cl88 2.07, Cl86 2.07", "Cl86": "Al85 2.07"}, "loewdin_charges_e": {"Al85": 1.07, "Cl86": -0.28, "mean of all atoms": 0.06}, "homo_lumo_gap_eV": {"r²SCAN+rVV10": 6.51, "HSE06-D3(BJ)": 7.14}}, {"state": "the path's start", "is": "a minimum", "energy_eV": -2.37, "lengths_Å": {"H76–Cl86": 2.42, "Al85–O75": 4.17, "O75–H76": 0.97, "Al85–O73": 1.81, "Al85–Cl86": 2.15}, "stiff_vibrations_per_cm": [3161, 3694], "bonded_neighbours_Å": {"O73": "H74 0.99, Al85 1.81, Ge49 1.90", "O75": "H76 0.97, Ge50 1.79", "H76": "O75 0.97", "Al85": "O73 1.81, Cl88 2.10, Cl87 2.14, Cl86 2.15", "Cl86": "Al85 2.15"}, "loewdin_charges_e": {"O73": -0.7, "O75": -0.71, "H76": 0.4, "Al85": 1.01, "Cl86": -0.35, "mean of all atoms": 0.03}, "gap_eV": {"r²SCAN+rVV10": 1.41, "HSE06-D3(BJ)": 1.81}, "dipole_e_Å": -0.7}, {"state": "saddle 1", "is": "a saddle", "energy_eV": -1.56, "lengths_Å": {"H76–Cl86": 2.45, "Al85–O75": 2.54, "O75–H76": 0.97, "Al85–O73": 1.89, "Al85–Cl86": 2.19}, "angles_deg": {"O75–H76–Cl86": 107, "Al85–Cl86–H76": 73, "H76–O75–Al85": 94, "Cl86–Al85–O75": 75}, "imaginary_wavenumber_per_cm": 142, "stiff_vibrations_per_cm": [3723, 3744], "bonded_neighbours_Å": {"O73": "H74 0.97, Al85 1.89, Ge49 1.92", "O75": "H76 0.97, Ge50 1.84", "H76": "O75 0.97", "Al85": "O73 1.89, Cl88 2.10, Cl87 2.17, Cl86 2.19", "Cl86": "Al85 2.19"}, "loewdin_charges_e": {"O73": -0.68, "O75": -0.68, "H76": 0.4, "Al85": 1.0, "Cl86": -0.36, "mean of all atoms": 0.03}, "gap_eV": {"r²SCAN+rVV10": 1.42, "HSE06-D3(BJ)": 1.82}, "dipole_e_Å": -0.63}, {"state": "intermediate 1", "is": "a minimum", "energy_eV": -1.78, "lengths_Å": {"H76–Cl86": 2.41, "Al85–O75": 1.94, "O75–H76": 0.97, "Al85–O73": 1.93, "Al85–Cl86": 2.28}, "stiff_vibrations_per_cm": [3646, 3702], "bonded_neighbours_Å": {"O73": "H74 0.97, Ge49 1.91, Al85 1.93", "O75": "H76 0.97, Ge50 1.91, Al85 1.94", "H76": "O75 0.97", "Al85": "O73 1.93, O75 1.94, Cl88 2.11, Cl87 2.24, Cl86 2.28", "Cl86": "Al85 2.28"}, "loewdin_charges_e": {"O73": -0.66, "O75": -0.66, "H76": 0.42, "Al85": 1.02, "Cl86": -0.43, "mean of all atoms": 0.03}, "gap_eV": {"r²SCAN+rVV10": 1.41, "HSE06-D3(BJ)": 1.81}, "dipole_e_Å": -0.84}, {"state": "intermediate 2", "is": "a minimum", "energy_eV": -1.61, "lengths_Å": {"H76–Cl86": 1.93, "Al85–O75": 1.83, "O75–H76": 1.02, "Al85–O73": 1.83, "Al85–Cl86": 3.11}}, {"state": "saddle 2", "is": "a saddle", "energy_eV": -1.48, "lengths_Å": {"H76–Cl86": 1.46, "Al85–O75": 1.77, "O75–H76": 1.35, "Al85–O73": 1.85, "Al85–Cl86": 3.23}, "angles_deg": {"O75–H76–Cl86": 165, "Al85–Cl86–H76": 40, "H76–O75–Al85": 95, "Cl86–Al85–O75": 60}, "imaginary_wavenumber_per_cm": 283, "stiff_vibrations_per_cm": [3612], "bonded_neighbours_Å": {"O73": "H74 0.97, Al85 1.85, Ge49 1.95", "O75": "Al85 1.77, Ge50 1.83", "H76": "Cl86 1.46", "Al85": "O75 1.77, O73 1.85, Cl88 2.09, Cl87 2.12", "Cl86": "H76 1.46"}, "loewdin_charges_e": {"O73": -0.68, "O75": -0.75, "H76": 0.27, "Al85": 1.12, "Cl86": -0.35, "mean of all atoms": 0.03}, "gap_eV": {"r²SCAN+rVV10": 1.39, "HSE06-D3(BJ)": 1.79}, "dipole_e_Å": -0.82}, {"state": "the path's end", "is": "a minimum", "energy_eV": -1.51, "lengths_Å": {"H76–Cl86": 1.32, "Al85–O75": 1.74, "O75–H76": 1.77, "Al85–O73": 1.85, "Al85–Cl86": 3.48}, "stiff_vibrations_per_cm": [2363, 3763], "bonded_neighbours_Å": {"O73": "H74 0.97, Al85 1.85, Ge49 1.94", "O75": "Al85 1.74, Ge50 1.80", "H76": "Cl86 1.32", "Al85": "O75 1.74, O73 1.85, Cl88 2.10, Cl87 2.12", "Cl86": "H76 1.32"}, "loewdin_charges_e": {"O73": -0.69, "O75": -0.79, "H76": 0.25, "Al85": 1.11, "Cl86": -0.23, "mean of all atoms": 0.03}, "gap_eV": {"r²SCAN+rVV10": 1.39, "HSE06-D3(BJ)": 1.78}, "dipole_e_Å": -0.7}, {"state": "the surface after the step", "is": "a minimum", "lengths_Å": {"Al85–O75": 1.72, "Al85–O73": 1.87}, "stiff_vibrations_per_cm": [3763], "bonded_neighbours_Å": {"O73": "H74 0.97, Al85 1.87, Ge49 1.92", "O75": "Al85 1.72, Ge50 1.76", "Al85": "O75 1.72, O73 1.87, Cl88 2.11, Cl87 2.13"}, "loewdin_charges_e": {"O73": -0.69, "O75": -0.8, "Al85": 1.14, "mean of all atoms": 0.03}, "gap_eV": {"r²SCAN+rVV10": 1.39, "HSE06-D3(BJ)": 1.79}, "band_edges_from_the_vacuum_eV": {"r²SCAN+rVV10": {"highest_filled": -5.81, "lowest_empty": -4.42}, "HSE06-D3(BJ)": {"highest_filled": -6.05, "lowest_empty": -4.25}}, "dipole_e_Å": -0.66}, {"state": "the leaving gas", "is": "a molecule of HCl", "lengths_Å": {"H76–Cl86": 1.28}, "stiff_vibrations_per_cm": [2972], "bonded_neighbours_Å": {"H76": "Cl86 1.28", "Cl86": "H76 1.28"}, "loewdin_charges_e": {"H76": 0.28, "Cl86": -0.19, "mean of all atoms": 0.05}, "homo_lumo_gap_eV": {"r²SCAN+rVV10": 7.77, "HSE06-D3(BJ)": 8.29}}]}, "structures": {"about": "Positions in Å of the reacting groups and the atoms that hold them, with the vacuum along +z. The slab is periodic in its plane, so two bonded atoms may be printed a cell apart. The minima and saddles are r²SCAN+rVV10's.", "the path's start": "Ge49 6.17 5.01 15.11; Ge50 9.10 8.01 15.28; O73 5.36 5.18 16.83; H74 4.62 4.52 16.96; O75 9.01 8.85 16.86; H76 8.64 8.28 17.54; Al85 5.88 6.38 18.08; Cl86 8.00 6.03 18.19; Cl87 5.58 8.30 17.18; Cl88 4.77 5.97 19.80", "saddle 1": "Ge49 6.20 5.05 15.16; Ge50 9.09 7.91 15.29; O73 5.65 5.62 16.90; H74 5.26 4.91 17.43; O75 8.70 8.33 17.04; H76 9.33 7.85 17.59; Al85 6.71 6.93 17.76; Cl86 8.43 5.59 17.91; Cl87 5.84 8.52 16.56; Cl88 6.03 7.24 19.73", "saddle 2": "Ge49 6.34 5.08 15.21; Ge50 9.07 7.75 15.33; O73 6.35 5.67 17.06; H74 6.81 5.01 17.59; O75 8.52 7.63 17.07; H76 9.03 6.53 17.67; Al85 6.87 7.35 17.65; Cl86 9.21 5.23 18.32; Cl87 5.57 8.60 16.54; Cl88 6.63 7.47 19.72", "the path's end": "Ge49 6.33 5.09 15.17; Ge50 9.07 7.75 15.35; O73 6.29 5.72 17.00; H74 6.31 5.01 17.66; O75 8.54 7.63 17.07; H76 9.25 6.28 17.96; Al85 6.92 7.35 17.63; Cl86 9.42 5.12 18.57; Cl87 5.61 8.70 16.65; Cl88 6.68 7.26 19.72"}, "run_times": ["search for the step's paths with the learned potential PET-MAD and D3(BJ) (88 atoms): 3,410 s on 16 vCPUs (AMD EPYC).", "first guesses at the step's saddles with the learned potential PET-MAD and D3(BJ) (88 atoms): 207 s on 16 vCPUs (AMD EPYC).", "searches for saddles and their ends with a learned potential, and not DFT, 3 runs (88 atoms): 9 to 179 s each on one shared H100.", "turning groups about their bonds, with no energies: 2 s on 4 vCPUs (AMD EPYC).", "relaxations with a learned potential, and not DFT, 2 runs (86 to 88 atoms): 25 to 33 s each on one shared H100.", "checks of the proposed structures with the learned potential PET-MAD and D3(BJ), 2 runs (88 atoms): 28 to 217 s each on 8 vCPUs (AMD EPYC, Intel Xeon).", "r²SCAN+rVV10 relaxation in our DFT code, with the learned potential PET-MAD choosing the steps, 10 runs (84 to 88 atoms): 64 to 1,216 s each on 16 vCPUs (AMD EPYC, Intel Xeon).", "r²SCAN+rVV10 single point in our DFT code, with a search for lower electronic states, 16 runs (84 to 88 atoms): 128 to 416 s each on 16 vCPUs (AMD EPYC, Intel Xeon).", "r²SCAN+rVV10 relaxation of a molecule in our DFT code, with the learned potential PET-MAD choosing the steps, 2 runs (2 to 4 atoms): 16 to 31 s each on 8 vCPUs (AMD EPYC, Intel Xeon).", "r²SCAN+rVV10 single point of a molecule in our DFT code, with a search for lower electronic states, 2 runs (2 to 4 atoms): 17 to 32 s each on 8 vCPUs (AMD EPYC, Intel Xeon).", "r²SCAN+rVV10 search for saddles and their ends in our DFT code, with the learned potential PET-MAD choosing the steps (88 atoms): 1,407 s on 16 vCPUs (AMD EPYC).", "search for the lowest product with the learned potential PET-MAD and D3(BJ) (88 atoms): 181 s on 16 vCPUs (Intel Xeon).", "rev-vdW-DF2 single point of a molecule in our DFT code, with a search for lower electronic states, 2 runs (2 to 4 atoms): 15 to 19 s each on 8 vCPUs (AMD EPYC, Intel Xeon).", "RPBE single point of a molecule in our DFT code, with a search for lower electronic states, 2 runs (2 to 4 atoms): 9 to 10 s each on 8 vCPUs (AMD EPYC, Intel Xeon).", "HSE06-D3(BJ) single point of a molecule in our DFT code, with a search for lower electronic states, 2 runs (2 to 4 atoms): 15 to 26 s each on 8 vCPUs (AMD EPYC, Intel Xeon).", "ωB97M-V single point of a molecule in our DFT code, with a search for lower electronic states, 2 runs (2 to 4 atoms): 33 to 53 s each on 8 vCPUs (AMD EPYC, Intel Xeon).", "rev-vdW-DF2 single point in our DFT code, with a search for lower electronic states, 2 runs (84 to 88 atoms): 106 to 155 s each on 16 vCPUs (AMD EPYC).", "RPBE single point in our DFT code, with a search for lower electronic states, 2 runs (84 to 88 atoms): 106 to 108 s each on 16 vCPUs (AMD EPYC, Intel Xeon).", "HSE06-D3(BJ) single point in our DFT code, with a search for lower electronic states (84 atoms): 28 s on one H200.", "ωB97M-V single point in our DFT code, with a search for lower electronic states (84 atoms): 53 s on one H200.", "rev-vdW-DF2 single points on 5 structures in our DFT code, with a search for lower electronic states (88 atoms): 532 s on 16 vCPUs (AMD EPYC).", "RPBE single points on 5 structures in our DFT code, with a search for lower electronic states (88 atoms): 1,300 s on 16 vCPUs (Intel Xeon).", "HSE06-D3(BJ) single points on 5 structures in our DFT code, with a search for lower electronic states (88 atoms): 8,562 s on 16 vCPUs (Intel Xeon).", "ωB97M-V single points on 5 structures in our DFT code, with a search for lower electronic states (88 atoms): 19,367 s on 16 vCPUs (Intel Xeon).", "r²SCAN+rVV10 force constants by finite differences in our DFT code, 7 runs (84 to 88 atoms): 896 to 3,014 s each on 16 vCPUs (AMD EPYC, Intel Xeon).", "r²SCAN+rVV10 force constants by finite differences in our DFT code, 2 runs (2 to 4 atoms): 42 to 61 s each on 8 vCPUs (AMD EPYC, Intel Xeon).", "HSE06-D3(BJ) single point in our DFT code, with a search for lower electronic states (88 atoms): 25 s on one H100.", "ωB97M-V single point in our DFT code, with a search for lower electronic states (88 atoms): 64 s on one H100.", "single points of a molecule or a capped cluster in HSE06-D3(BJ), ωB97M-V, r²SCAN+rVV10, in a triple-zeta basis, in our DFT code, 9 runs (2 to 17 atoms): 4 to 31 s each on 8 vCPUs (AMD EPYC, AMD EPYC 9755).", "CCSD(T) of a molecule or a capped cluster in a triple-zeta basis, with MP2 in a quadruple-zeta one, in our DFT code (13 atoms): 43 s on 16 vCPUs (AMD EPYC 9755).", "CCSD(T) of a molecule or a capped cluster in a triple-zeta basis, with MP2 in a quadruple-zeta one, in our DFT code, 2 runs (2 to 4 atoms): 3 to 12 s each on 8 vCPUs (AMD EPYC, AMD EPYC 9755).", "CCSD(T) of a molecule or a capped cluster in a triple-zeta basis, with MP2 in a quadruple-zeta one, in our DFT code, 6 runs (15 to 17 atoms): 57 to 179 s each on 32 vCPUs (AMD EPYC, Intel Xeon)."]}